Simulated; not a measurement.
{"formula": "PbU4O12", "space_group": "C2/m", "property": "effective masses", "method": {"name": "r²SCAN+U without spin–orbit coupling or phonons, as the bare bands' conductivity masses, averaged over each edge's carriers at 300 K", "program": "The DFT code and BoltzTraP2 26.3.1"}, "notes": ["A carrier's mass is the harmonic mean over directions.", "The distance to the next band is the least at one k-point, among the states within 0.1 eV of the edge.", "The moments are held in their order, which a real crystal may have lost at 300 K. Another order, even of nearly the same energy, can halve or double a heavy mass.", "Values are capped at 50 mₑ. A heavier mass is only rough, and the interpolation's noise can make it far too light.", "These masses can depend strongly on the U, and with the same U two codes differed by a quarter in one of our tests. Real carriers in such a crystal may hop as small polarons, which are left out.", "In reality an actinide's 5f bands are much changed by spin–orbit coupling and by correlation, which are left out, so the figures for any edge that is made of them are only a rough guide.", "Coordinates of k are in the reciprocal axes of the conventional cell.", "The remaining notes are on the crystal's structure and ground state.", "The ground state's moments on uranium are the spins alone, without the orbital moments that spin–orbit coupling brings. The real moments on uranium, and their order, may be quite different, or they may vanish.", "In our tests on UO₂, CeO₂ and CeF₃, the gap in r²SCAN+U was about 1 to 3 eV too narrow (against the measured gaps in Chen and Kaltsoyannis, J. Phys. Chem. C 126, 11426, 2022; Lukens et al., Chemical Science, 2023; and Itoh et al., Journal of Luminescence, 2009).", "With spin–orbit coupling a gap in r²SCAN+U is usually too narrow, so it needn't be nearer the real one than the gap without.", "r²SCAN+U can choose the wrong magnetic order, or give one to a crystal that really has none.", "With a U, an order of the f orbitals can distort a crystal far more than it really does."], "caution": "Some of these results are doubtful; see the notes after them.", "structure": {"cell": {"a": 11.803, "b": 8.411, "c": 8.311, "beta": 134.55}, "sites": [["Pb", "2a", 0, 0, 0], ["U", "4e", 0.25, 0.25, 0], ["U", "4f", 0.25, 0.25, 0.5], ["O", "4i", 0.2413, 0, 0.4498], ["O", "4i", 0.2451, 0, 0.0367], ["O", "8j", 0.0037, 0.2431, 0.7949], ["O", "8j", 0.2231, 0.2227, 0.7063]], "relaxed_in": "r²SCAN+U (U = 1 eV on uranium)", "starting_structure": "a calculated one from the Alexandria database"}, "values": {"electron_mass_mₑ": "over 50", "electron_masses_by_direction_mₑ": {"along b": "over 50", "normal to the ab plane": "over 50", "along a": "over 50"}, "electron_density_of_states_mass_mₑ": 30, "effective_density_of_conduction_states_at_300_K_per_cm3": 4.2e+21, "conduction_bottom_at": "zone-boundary point k = (1, 0, −0.5)", "distance_to_the_next_conduction_band_of_its_spin_eV": 0.0, "hole_mass_mₑ": "over 50", "hole_masses_by_direction_mₑ": {"along a": "over 50", "along b": "over 50", "normal to the ab plane": "over 50"}, "hole_density_of_states_mass_mₑ": 35, "effective_density_of_valence_states_at_300_K_per_cm3": 5.2e+21, "valence_top_at": "zone-boundary point k = (1, 0, −0.5)", "distance_to_the_next_valence_band_of_its_spin_eV": 0.91}, "ground_state": {"method": "r²SCAN+U", "program": "dft", "energy_above_hull_meV_per_atom": 47, "magnetic_order": "antiferromagnetic"}, "notes_on_the_results": {"notes": ["Electrons, whose edge lies at the zone-boundary point k = (1, 0, −0.5): 81 mₑ along b, 110 normal to the ab plane and 820 along a, with a harmonic mean of 130. Their density-of-states mass, with all bands and valleys, is 30.2 mₑ. At the edge's own wavevector, the next band of its spin lies 0.04 eV higher. Among the states within 0.1 eV of the edge, that vertical distance falls to zero.", "Holes, whose edge lies at the zone-boundary point k = (1, 0, −0.5): 280 mₑ along a, 520 along b and 7500 normal to the ab plane, with a harmonic mean of 530. Their density-of-states mass, with all bands and valleys, is 35.2 mₑ. At the edge's own wavevector, the next band of its spin lies 1.25 eV lower. Among the states within 0.1 eV of the edge, that vertical distance falls to about 0.91 eV.", "HSE06 puts the conduction bottom at Γ, so the electrons' masses may differ from these.", "HSE06 puts the valence top at Γ, so the holes' masses may differ from these.", "The gap of these bands, 1.56 eV, is well under HSE06's, 2.96, so their edges may be other states than the real ones, or have other shapes.", "The remaining notes are on the crystal's structure and ground state.", "The crystal's relaxation began in space group I4/mmm with 17 atoms in the primitive cell, and didn't keep that symmetry."], "on_the_method": {"known_error": "We have no test on magnets or on bands as narrow as its electrons' and holes', whose masses depend strongly on the functional and the U, and whose real carriers often hop as small polarons."}}, "run_times": {"this_property": ["r²SCAN+U single point with band energies, 5 runs (17 atoms, 5×5×5 k-mesh, spin-polarised): from 70 s (bands at 1 k-point) to 3.1 min (bands at 298 k-points) on 16 vCPUs (Intel Xeon), summing to 11 min.", "BoltzTraP2, band interpolation and Boltzmann transport (17 atoms, 16 bands, 360 irreducible k-points): 7 s on 4 vCPUs (AMD EPYC).", "Together these used 2.9 vCPU-hours."]}}